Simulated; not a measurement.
{"material": "amorphous SiO₂/largely crystalline HfO₂ with an oxide layer of 75% Y and 25% Ti", "family": "dipole layers between amorphous silica and largely crystalline hafnia", "design": {"dopant": "Ti", "codopant": "Y", "share": 75}, "added_cations_1e14_per_cm2": {"Ti": 1.81, "Y": 5.44}, "method": "Learned potentials made this structure. NEP89 quenched the two films, and PET-MAD relaxed them, and then, with every mass set to 25 u, melted the middle of the stack at 5000 K, held it at 3200 K for 4.5 ps, cooled it to 1400 K in 9 ps and then to 100 K, and relaxed it. r²SCAN at 500 eV (PAW, Γ point, dipole correction) then relaxed it for up to 12 steps, towards 0.12 eV/Å. Atoms tagged 0 stayed where the potentials put them, and those tagged 2 moved as one body. The undoped stacks' and crystalline oxides' values were calculated beforehand in the DFT code, with the same PAW files. A threshold shift is the vacuum step of a blank, which is the same stack with a layer of HfO₂, less this stack's.", "check_against_measurements": "This method missed its check: for six elements, differences between mean shifts were 0.32 V off, where 0.25 was allowed and predicting no change gives 0.44. That supports a large change's direction, and not its size. The other quantities are unchecked. Measured with Ti alone, in other stacks: about +0.25 V for 1 nm of its oxide (Maeng et al., Applied Physics Letters 96, 082905, 2010). Measured with Y alone, in other stacks: −0.14 V for 0.1 nm of its oxide, and −0.22 V for 0.7 nm (Zheng et al., IEEE Transactions on Electron Devices, 2022).", "limits": "There is no silicon channel, gate metal or fixed charge, and the layer was put at the interface by hand. The potentials have no explicit long-range electrostatics. PET-MAD's energies favour large dipoles more than r²SCAN's do, so it probably exaggerates differences between layers. The slab's free faces can set its gap. The melt's height is fixed by an assumed volume for each oxide, which the added thickness mostly repeats.", "note": "This is one small glass. Its step scatters from glass to glass by 0.6 to 1.2 V, depending on the layer, so only the mean of many is a prediction. A state's shares are as the DFT code divides it among the atoms, and another division would give other shares.", "zero_of_the_shifts": "The blank only adds HfO₂ to HfO₂, which should shift nothing, yet its vacuum step lies 0.26 ± 0.05 V from that of the stack with no layer, for an unknown cause. So the zero of these shifts is unsure by about that much, and those from the blank were mostly more negative than the measured ones. This layer's mean shift is negative from the blank and positive from the stack with no layer, so the calculation doesn't show which way it moves a threshold.", "threshold_shift_of_all_cells_V": {"mean": -0.217, "standard_error": 0.07, "cells": 128, "mean_from_the_stack_with_no_layer": 0.047}, "r2SCAN": {"vacuum_step_hafnia_less_silica_eV": -2.506, "slab_gap_eV": 2.858, "highest_filled_state_shares": {"O": 0.95, "Si": 0.02, "Hf": 0.0, "Y": 0.03, "Ti": 0.0}, "lowest_empty_state_shares": {"O": 0.21, "Si": 0.0, "Hf": 0.04, "Y": 0.01, "Ti": 0.74}, "threshold_shift_V": 0.826, "largest_force_left_eV_per_angstrom": 0.099, "dopants": {"Ti": {"effective_coordination_number": 4.23, "oxygen_bond_angstrom": 1.862, "share_of_its_oxygens_on_Si": 0.33, "share_of_its_oxygens_on_Hf": 0.44}, "Y": {"effective_coordination_number": 4.92, "oxygen_bond_angstrom": 2.231, "share_of_its_oxygens_on_Si": 0.46, "share_of_its_oxygens_on_Hf": 0.5}}, "Si_O_Si_bridges": 41, "oxygens_on_one_Si": 14, "O_O_bonds": 0}, "structure_from_the_learned_potentials": {"cell_angstrom": [10.5, 10.5, 29.0], "elements": "O O Si O O Si O Si Si O O O Si O O O O O O O O O O Si O O O O O Si Si O Si Si O O O O Si O O O O Si Si O Si Si Si O O Si Si O Si O O O Si O O O Si O Si O O Si O O O Si O O Hf O O O Hf O Hf O O O O O O Hf O O Hf O O O O O Hf O Hf O Hf O Hf O Hf Hf O Hf Hf Hf O Hf O O Hf O O Hf O Hf O Hf O O O O O O O O Hf Hf O Hf O O O O Hf O Hf O O O O O O O Y Y O Ti O O Y Y Ti O Y O O O O O Y", "tags": "101110010000011110111100011001100101111000100010100000101101001000011010121221211211122112111121122211222212222121212122112212211112111222211212111111111111111111111", "positions_angstrom": [[5.3, 7.208, 13.197], [4.267, 9.809, 8.671], [2.927, 1.114, 11.721], [2.626, 2.703, 11.711], [2.799, 0.799, 10.156], [1.011, 0.326, 6.624], [6.202, 9.382, 6.75], [8.125, 1.719, 13.092], [4.406, 6.244, 7.092], [1.91, 1.123, 5.522], [3.037, 5.492, 7.483], [6.726, 3.792, 5.063], [10.164, 8.204, 6.511], [1.142, 6.526, 9.871], [9.107, 2.59, 13.996], [1.872, 0.175, 12.544], [0.211, 2.707, 10.593], [7.624, 4.59, 7.481], [1.033, 8.147, 12.069], [6.769, 6.561, 10.811], [2.286, 8.786, 9.94], [7.364, 8.128, 14.368], [8.337, 10.475, 7.741], [10.288, 6.881, 9.052], [7.386, 8.302, 8.789], [2.031, 3.975, 9.316], [7.473, 9.01, 11.31], [5.408, 3.419, 7.344], [9.9, 5.67, 8.046], [1.652, 9.193, 13.149], [6.36, 6.843, 14.512], [10.489, 1.35, 7.329], [3.357, 1.663, 6.049], [1.545, 3.58, 10.82], [8.288, 2.269, 6.409], [1.306, 4.769, 11.979], [0.697, 9.256, 14.44], [3.292, 6.939, 11.467], [7.675, 7.775, 10.3], [9.252, 4.658, 5.559], [2.946, 2.609, 7.33], [0.332, 9.541, 5.898], [5.579, 0.238, 14.742], [2.288, 4.052, 7.658], [7.985, 3.82, 6.091], [8.599, 2.178, 9.045], [9.08, 2.682, 10.547], [4.647, 9.438, 7.13], [2.776, 10.064, 9.155], [0.233, 6.815, 5.876], [1.908, 10.267, 7.848], [6.268, 4.406, 8.334], [8.918, 1.454, 7.647], [4.84, 5.424, 5.726], [1.916, 7.537, 10.832], [10.433, 8.205, 8.125], [8.542, 1.51, 11.54], [6.243, 3.806, 9.796], [7.622, 9.087, 7.404], [9.217, 7.197, 10.208], [4.16, 0.255, 6.277], [5.475, 5.844, 8.301], [1.699, 4.995, 13.563], [4.175, 7.852, 6.883], [10.364, 5.351, 6.514], [8.543, 8.26, 6.351], [1.026, 4.237, 6.657], [3.688, 7.081, 13.037], [7.161, 5.503, 14.035], [4.233, 2.712, 5.133], [8.621, 4.059, 11.288], [5.255, 3.833, 5.748], [5.322, 5.829, 18.324], [6.702, 0.685, 23.877], [6.851, 2.612, 19.838], [6.706, 4.184, 23.887], [1.451, 0.683, 23.878], [10.03, 0.149, 16.46], [2.747, 9.425, 23.508], [3.154, 5.727, 13.737], [6.838, 5.972, 19.746], [9.473, 2.433, 22.118], [5.826, 0.661, 20.209], [2.195, 0.822, 15.845], [1.55, 3.654, 14.44], [9.144, 7.685, 23.93], [6.751, 5.931, 21.925], [4.289, 4.099, 18.399], [8.068, 7.66, 20.176], [6.747, 9.434, 21.92], [1.669, 5.921, 19.867], [0.348, 0.74, 20.187], [2.848, 7.515, 19.47], [5.567, 7.667, 20.295], [6.752, 2.441, 21.923], [9.871, 7.761, 16.454], [9.462, 7.73, 18.707], [1.499, 5.929, 21.925], [2.749, 2.428, 23.511], [6.703, 7.686, 23.878], [6.752, 9.229, 19.821], [0.494, 6.127, 18.23], [7.999, 9.431, 23.504], [4.219, 9.427, 22.118], [0.085, 0.682, 22.404], [8.0, 2.431, 23.508], [2.106, 7.603, 16.383], [8.0, 5.932, 23.51], [2.748, 5.926, 23.513], [0.084, 7.682, 22.404], [3.893, 7.679, 23.935], [4.385, 0.65, 18.594], [3.897, 4.177, 23.937], [4.184, 2.731, 15.141], [5.334, 7.679, 22.407], [0.532, 9.338, 18.348], [4.222, 5.929, 22.125], [9.762, 0.688, 18.371], [1.451, 7.678, 23.88], [0.088, 4.182, 22.408], [0.376, 4.156, 20.224], [1.919, 9.305, 19.793], [9.144, 0.679, 23.929], [9.471, 9.433, 22.112], [7.981, 4.26, 19.934], [3.892, 0.674, 23.931], [1.502, 2.438, 21.924], [0.494, 2.405, 18.104], [0.356, 7.672, 20.301], [2.997, 0.602, 20.077], [1.426, 9.642, 16.442], [5.338, 4.181, 22.412], [2.859, 4.254, 19.809], [1.703, 2.412, 19.739], [5.504, 4.154, 20.279], [4.224, 2.431, 22.124], [1.498, 9.43, 21.921], [9.147, 4.18, 23.931], [5.333, 0.679, 22.405], [5.526, 9.452, 18.212], [2.453, 2.801, 16.033], [1.455, 4.181, 23.886], [8.427, 9.608, 18.647], [9.472, 5.932, 22.121], [5.438, 6.97, 15.794], [4.379, 0.831, 12.402], [8.344, 2.046, 18.6], [2.999, 9.715, 17.9], [9.524, 4.208, 18.361], [6.628, 4.686, 11.643], [6.614, 2.453, 13.156], [0.586, 6.441, 16.255], [8.27, 6.161, 18.239], [9.942, 4.861, 16.253], [9.212, 4.638, 14.251], [4.253, 7.64, 17.472], [5.094, 1.672, 13.987], [2.95, 4.586, 17.002], [6.248, 9.453, 12.901], [3.105, 8.515, 13.575], [0.589, 6.018, 14.249], [5.552, 2.438, 18.275], [8.002, 0.196, 13.638], [3.084, 2.227, 18.11], [9.044, 9.398, 14.974]]}, "structure_after_r2SCAN": {"cell_angstrom": [10.5, 10.5, 29.0], "elements": "O O Si O O Si O Si Si O O O Si O O O O O O O O O O Si O O O O O Si Si O Si Si O O O O Si O O O O Si Si O Si Si Si O O Si Si O Si O O O Si O O O Si O Si O O Si O O O Si O O Hf O O O Hf O Hf O O O O O O Hf O O Hf O O O O O Hf O Hf O Hf O Hf O Hf Hf O Hf Hf Hf O Hf O O Hf O O Hf O Hf O Hf O O O O O O O O Hf Hf O Hf O O O O Hf O Hf O O O O O O O Y Y O Ti O O Y Y Ti O Y O O O O O Y", "tags": "101110010000011110111100011001100101111000100010100000101101001000011010121221211211122112111121122211222212222121212122112212211112111222211212111111111111111111111", "positions_angstrom": [[5.386, 6.88, 12.987], [4.267, 9.809, 8.671], [2.939, 1.045, 11.69], [2.592, 2.626, 11.712], [2.813, 0.8, 10.118], [1.011, 0.326, 6.624], [6.202, 9.382, 6.75], [8.054, 1.515, 13.088], [4.406, 6.244, 7.092], [1.91, 1.123, 5.522], [3.037, 5.492, 7.483], [6.726, 3.792, 5.063], [10.164, 8.204, 6.511], [1.191, 6.462, 9.733], [9.127, 2.298, 13.971], [1.913, 0.01, 12.436], [0.185, 2.546, 10.605], [7.624, 4.59, 7.481], [1.161, 7.912, 11.973], [6.87, 6.409, 10.663], [2.35, 8.758, 9.938], [7.282, 7.948, 14.297], [8.337, 10.475, 7.741], [10.288, 6.881, 9.052], [7.386, 8.302, 8.789], [1.996, 3.904, 9.297], [7.36, 8.865, 11.355], [5.408, 3.419, 7.344], [9.9, 5.67, 8.046], [1.786, 9.004, 12.989], [6.387, 6.594, 14.367], [10.489, 1.35, 7.329], [3.357, 1.663, 6.049], [1.508, 3.449, 10.764], [8.288, 2.269, 6.409], [1.236, 4.673, 11.854], [0.803, 8.985, 14.252], [3.399, 6.745, 11.256], [7.684, 7.722, 10.274], [9.252, 4.658, 5.559], [2.946, 2.609, 7.33], [0.332, 9.541, 5.898], [5.435, 0.092, 14.758], [2.288, 4.052, 7.658], [7.985, 3.82, 6.091], [8.599, 2.178, 9.045], [9.052, 2.553, 10.582], [4.647, 9.438, 7.13], [2.779, 10.052, 9.138], [0.233, 6.815, 5.876], [1.908, 10.267, 7.848], [6.268, 4.406, 8.334], [8.918, 1.454, 7.647], [4.84, 5.424, 5.726], [2.025, 7.409, 10.686], [10.433, 8.205, 8.125], [8.455, 1.361, 11.515], [6.266, 3.758, 9.778], [7.622, 9.087, 7.404], [9.264, 7.226, 10.238], [4.16, 0.255, 6.277], [5.475, 5.844, 8.301], [1.718, 4.841, 13.41], [4.175, 7.852, 6.883], [10.364, 5.351, 6.514], [8.543, 8.26, 6.351], [1.026, 4.237, 6.657], [3.775, 6.86, 12.829], [7.265, 5.306, 13.912], [4.233, 2.712, 5.133], [8.634, 3.897, 11.444], [5.255, 3.833, 5.748], [5.27, 5.476, 18.039], [6.673, 0.335, 23.576], [6.826, 2.276, 19.533], [6.676, 3.834, 23.586], [1.422, 0.333, 23.577], [10.008, -0.188, 16.184], [2.717, 9.075, 23.208], [3.184, 5.543, 13.545], [6.806, 5.635, 19.43], [9.443, 2.083, 21.817], [5.801, 0.326, 19.918], [2.152, 0.568, 15.648], [1.534, 3.483, 14.248], [9.115, 7.335, 23.629], [6.721, 5.581, 21.624], [4.241, 3.762, 18.137], [8.03, 7.315, 19.883], [6.718, 9.085, 21.619], [1.647, 5.553, 19.563], [0.311, 0.435, 19.89], [2.81, 7.167, 19.211], [5.531, 7.329, 19.988], [6.722, 2.091, 21.622], [9.858, 7.48, 16.206], [9.43, 7.406, 18.425], [1.47, 5.579, 21.624], [2.72, 2.079, 23.21], [6.674, 7.336, 23.578], [6.724, 8.895, 19.523], [0.412, 5.819, 17.989], [7.969, 9.081, 23.203], [4.19, 9.077, 21.817], [0.056, 0.333, 22.103], [7.97, 2.081, 23.207], [2.104, 7.312, 16.174], [7.97, 5.582, 23.21], [2.719, 5.576, 23.212], [0.055, 7.332, 22.104], [3.863, 7.329, 23.635], [4.37, 0.323, 18.31], [3.868, 3.827, 23.636], [4.062, 2.586, 15.204], [5.304, 7.329, 22.107], [0.508, 9.029, 18.099], [4.192, 5.579, 21.824], [9.733, 0.366, 18.075], [1.422, 7.328, 23.58], [0.059, 3.832, 22.107], [0.342, 3.799, 19.911], [1.904, 8.965, 19.522], [9.114, 0.329, 23.628], [9.441, 9.083, 21.811], [7.946, 3.933, 19.62], [3.862, 0.324, 23.63], [1.472, 2.089, 21.623], [0.52, 2.088, 17.747], [0.326, 7.33, 20.018], [2.984, 0.263, 19.812], [1.426, 9.345, 16.222], [5.309, 3.831, 22.111], [2.856, 3.899, 19.614], [1.677, 2.09, 19.467], [5.471, 3.801, 19.979], [4.195, 2.081, 21.823], [1.468, 9.08, 21.621], [9.118, 3.83, 23.63], [5.304, 0.329, 22.105], [5.51, 9.127, 17.925], [2.217, 2.549, 15.933], [1.425, 3.832, 23.585], [8.414, 9.306, 18.408], [9.442, 5.582, 21.82], [5.368, 6.646, 15.57], [4.373, 0.774, 12.401], [8.344, 1.733, 18.329], [2.984, 9.387, 17.66], [9.485, 3.888, 18.03], [6.594, 4.64, 11.617], [6.587, 2.303, 13.231], [0.576, 6.146, 16.035], [8.217, 5.845, 17.927], [9.988, 4.552, 15.963], [9.299, 4.36, 13.886], [4.2, 7.314, 17.255], [5.027, 1.576, 14.043], [2.706, 4.343, 16.941], [6.081, 9.314, 12.912], [3.295, 8.361, 13.345], [0.619, 5.867, 14.073], [5.536, 2.105, 17.98], [7.878, -0.012, 13.598], [3.068, 1.915, 17.889], [9.096, 9.082, 14.663]]}, "run_times": ["melt and quench of 2 cells with the learned potential PET-MAD, 64 runs (165 atoms): 2,120 to 9,281 s each on 4 vCPUs (AMD EPYC, Intel Xeon).", "r²SCAN relaxation, 128 runs (165 atoms): 113 to 1,138 s each on 16 vCPUs (AMD EPYC, Intel Xeon).", "HSE06 single point, 4 runs (165 atoms): 720 to 931 s each on 16 vCPUs (Intel Xeon)."]}